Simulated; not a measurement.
{"property": "capture of carriers at a defect's level", "host": "Hf₀.₅Zr₀.₅O₂ in hafnia's polar orthorhombic form, with Hf and Zr in alternate (001) planes", "formula": "HfZrO4", "space_group": "Pc", "defect": "a vacancy of O next to an interstitial H", "symbol": "v_O–H_i", "level": "(-2/-3)", "lies_on": "site 1 of O's 4 kinds (1 Hf and 2 Zr at a mean 2.11 Å in the crystal)", "series": ["Capture at the levels of v_O–H_i in Hf₀.₅Zr₀.₅O₂ in hafnia's polar orthorhombic form, with Hf and Zr in alternate (001) planes", "Capture at the (-2/-3) level of v_O in Hf₀.₅Zr₀.₅O₂ in hafnia's polar orthorhombic form, with Hf and Zr in alternate (001) planes, alone and with a neighbouring defect", "Capture at the (-2/-3) level of H_i in Hf₀.₅Zr₀.₅O₂ in hafnia's polar orthorhombic form, with Hf and Zr in alternate (001) planes, alone and with a neighbouring defect"], "method": "Every value is calculated by DFT, and not measured, in our plane-wave PAW DFT code. Each is under its method's name: the screened hybrid HSE06; DD-r²SCAN, which is r²SCAN with a share of 1/ε∞ = 0.205 of unscreened exact exchange; the middle-range hybrid HISS; or plain r²SCAN, whose gap is too narrow. The cell has 144 sites, on r²SCAN's lattice, with one mean-value k-point and smooth cutoffs centred on 510 eV (HSE06 and HISS) and 540 eV (DD-r²SCAN and r²SCAN). Each charge's start came from a search of many sites, shapes and spins in r²SCAN and HSE06, on an earlier build. HSE06 relaxed those starts. To find two states that a downhill path joins, one charge's structure is then given the other charge and relaxed. Each method relaxed both states at those spins, and followed each along the line through the minima, with closed shells kept unpolarised. Lower electronic states were searched for at both minima's structures, and not at the other points. The points take a looser SCF tolerance than the default, which moved a test's energy by under 0.2 meV. Where the carrier leaves its orbital on the defect, the difference of the two curves is extended as a straight line. Levels have Kumagai and Oba's correction (Phys. Rev. B 89, 195205), and count from that method's own band edges. The ions beyond the cell are added, as a second vibration that a point charge displaces, to the relaxation energies, Huang–Rhys factors, light, barriers and cross-sections. Cross-sections follow Alkauskas, Yan and Van de Walle (Phys. Rev. B 90, 075202), on each method's anharmonic curves. All take HSE06's electron–phonon coupling with the bands within 26 meV of the edge, uncorrected for the cell's charge, and a point charge's Sommerfeld factor at HSE06's harmonic mean mass. That analysis is by our own code. There is no spin–orbit coupling, dispersion term, vibrational entropy or narrowing of the gap by vibrations.", "lab_check": {"result": "This kind missed most of the marks that were set before it was compared with measurements. Only its levels passed. The figures are HSE06's, mostly for Si, Ge and GaN, and no gate oxide or silicon nitride was checked.", "levels": "Passed in HSE06 and DD-r²SCAN, and missed in the other two. 55 of 57 were found, and missed by 0.13 eV on average (10% of the gap), and by up to 0.67. DD-r²SCAN's missed by 0.13, HISS's by 0.18 and r²SCAN's by 0.28. Differences within a host missed by 0.14 eV, which is 90% of their mean size, though those over 0.2 eV had the right sign in 93% of pairs. The only three in oxides (Ga₂O₃ and ZnO) were all about 0.4 eV too shallow (34 to 71% of their depth). HSE06's gaps of GaN and AlN are 8% too narrow, and the other hybrids' 5 to 16% too wide. Oxides' gaps may be further off.", "relaxation_energies": "Missed. 20 were too large by 0.17 eV on average (53% of the measured mean), as an offset and not a factor, and the other hybrids' were larger still. In GaN about 0.07 eV of that comes from how the measured ones are defined. Changes within a host were good to 28%, and those over 0.1 eV had the right sign in 96% of pairs. Ten phonon energies were 37% too low, largely as they leave out the ions beyond the cell.", "light": "Missed. All 16 energies were too low, by 0.45 eV on average (17%; DD-r²SCAN's missed by 12% and HISS's by 11%) and by up to 1.3 in ZnO, though changes over 0.2 eV within a host all had the right sign. Ten widths in GaN were within 11% on average, but their order was unreliable.", "cross_sections": "Missed badly. 30 of 44 got a value. The 16 that release under three times their relaxation energy were off by a median factor of 10, and by up to 10⁵. The other 14 were off by a median factor of about 6,000, and by up to 10¹⁰ or more, nearly all too low, as were all 7 at attractive centres.", "barriers": "Missed. The cross-sections' own had a value for only 11, which missed by 0.02 eV on average, or as much as their size. Of the 16 classical barriers on the curves, 8 were under 0.1 eV, and the rest were 0.12 to 2.3 eV. So a high barrier or a small cross-section here doesn't show that the real capture is slow."}, "known_error": "A random sample, of 69 levels of 25 defects, was repeated in HSE06 in a cell about twice as large, at one k-point. In gaps over 2 eV the levels moved by 0.3% of the gap on average, the relaxation energies by 1.5% of their mean and the barriers by 5% of theirs. In narrower gaps those were 1.3%, 7% and 27%, the last mostly in a few cases. Cross-sections typically moved under twofold, but at worst by over 10⁵ (in Ge). By the later, fuller set of those repeats, about one in nine distances between the minima, and one in seven Huang–Rhys factors, moved by 10% or more. Searching 26 crossings in all coordinates changed their barriers by about 20% of their mean, and lowered 5 by over 0.1 eV. In a small cell, VASP's HSE06 repeated 172 sums of the two relaxation energies to 0.3% of their mean in the wider gaps, and to 0.5% in the narrower. In one more it ended in another electronic state, and was 55% higher. A barrier that rests on an extended curve is rough. Searching 61 defects again, with three times the random moves, found a lower state at 7 of their 183 stable charges (4%).", "definitions": "Q is the mass-weighted distance along the straight line from the higher charge's minimum (x = 0) to the lower's (x = 1). A charge's relaxation energy is its energy at the other's structure above its own minimum. Its phonon energy is from the cell's curvature along Q about that minimum, and its Huang–Rhys factor counts the phonons in its relaxation. A barrier on the curves is the least classical energy at which the two states meet, with the carrier at its band's edge. Tunnelling or a crossing off the line can make a real activation energy far lower, and a repulsive centre's field adds to it. Marcus's is (released − λ)²/4λ, for the mean relaxation energy λ, where the two are within twofold. A capture is inverted if it releases more than the final charge's relaxation energy. Light's energies are vertical ones, between the level and that band's edge. They're given where they lie in the gap and both charges keep the carrier on the defect, and don't show that it glows. A width is at half height, for a Gaussian. It takes one vibration along the line for all those in the cell, and so is narrower than they would give wherever soft and stiff ones both take part. A cross-section is for direct capture by many phonons alone, into one final structure, and is the coefficient over √(3kT/m), with the density-of-states mass. It leaves out capture through excited or hydrogen-like states, other vibrations, Auger capture and light, so a real one can be far larger. The carrier is taken to be in its band, though many oxides trap holes by themselves. A host's atom between the sites, with an empty site beside it, has sometimes just swung aside by about 1 Å, with its bonds whole. A small v is a vacancy.", "notes_with_values_in_HSE06_unless_they_name_another_method": ["In this host HSE06 traps a hole with no defect, about 0.35 eV from its band's edge. So a defect binds one only by as much as its level is deeper than that.", "Some of these results are doubtful; see the notes after them."], "band_gap_eV": {"HSE06": 5.62, "DD-r²SCAN": 6.33, "HISS": 6.49, "r²SCAN": 4.47}, "level_above_valence_band_eV": {"HSE06": 5.4, "DD-r²SCAN": 5.87, "HISS": 6.16, "r²SCAN": 4.62}, "distance_between_the_minima_u½Å": {"HSE06": 3.98, "DD-r²SCAN": 3.98, "HISS": 4.04, "r²SCAN": 3.82}, "longest_move_of_an_atom_Å": {"HSE06": 0.37, "DD-r²SCAN": 0.38, "HISS": 0.38, "r²SCAN": 0.36}, "part_of_each_relaxation_energy_from_ions_beyond_the_cell_eV": 0.29, "states": [{"charge": -2, "net_spin_μB": 1, "structure_in_HSE06": "One H lies between the sites, with 2 Zr at 1.99 to 2.10 Å and 1 Hf at 2.02 Å. A 3-fold site of O is empty, 0.46 Å from the H.", "relaxation_energy_eV": {"HSE06": 1.03, "DD-r²SCAN": 1.06, "HISS": 1.1, "r²SCAN": 0.94}, "phonon_energy_meV": {"HSE06": 22, "DD-r²SCAN": 22, "HISS": 22, "r²SCAN": 21}, "Huang_Rhys_factor": {"HSE06": 38.0, "DD-r²SCAN": 38.0, "HISS": 40.0, "r²SCAN": 34.0}}, {"charge": -3, "net_spin_μB": 0, "structure_in_HSE06": "One H lies between the sites, with 2 Zr at 1.97 to 2.11 Å and 1 Hf at 2.05 Å. A 3-fold site of O is empty, 0.46 Å from the H. Of the host's other atoms, these have drawn together: Zr–Zr from 3.76 to 3.06 Å and O–Zr from 3.45 to 2.69 Å.", "relaxation_is_a_rough_one_from_an_extended_curve_in": "r²SCAN", "relaxation_energy_eV": {"HSE06": 0.79, "DD-r²SCAN": 0.81, "HISS": 0.86, "r²SCAN": 0.65}, "phonon_energy_meV": {"HSE06": 20, "DD-r²SCAN": 21, "HISS": 21, "r²SCAN": 19}, "Huang_Rhys_factor": {"HSE06": 28.0, "DD-r²SCAN": 29.0, "HISS": 31.0, "r²SCAN": 22.0}}], "electron_capture": {"reaction": "v_O–H_i(-2) + e⁻ → v_O–H_i(-3)", "centre": "repulsive", "energy_released_eV": {"HSE06": 0.22, "DD-r²SCAN": 0.46, "HISS": 0.33, "r²SCAN": -0.16}, "barrier_on_the_curves_eV": {"DD-r²SCAN": 0.06}, "Marcus's_barrier_eV": {"HSE06": 0.13, "DD-r²SCAN": 0.06, "HISS": 0.11, "r²SCAN": 0.29}, "absorbed_light_that_frees_the_carrier_eV": {"HSE06": 1.25, "DD-r²SCAN": 1.52, "HISS": 1.43, "r²SCAN": 0.79}, "direct_multiphonon_cross_section_at_300_K_cm²": {"HSE06": 1.8e-20, "DD-r²SCAN": 6.1e-19, "HISS": 5.5e-20, "r²SCAN": 1.2e-23}, "its_range_among_the_hybrids_in_decades": 1.5, "in_HSE06": {"coupling_eV_per_u½Å": 0.013, "coupling_taken_at": "v_O–H_i(-3)", "Sommerfeld_factor_at_300_K": 0.0004, "coefficient_at_300_K_cm³_per_s": 1.6e-13, "cross_section_cm²": {"150 K": 1e-22, "450 K": 1.8e-19}, "its_activation_energy_near_300_K_eV": 0.17}}, "hole_capture": {"reaction": "v_O–H_i(-3) + h⁺ → v_O–H_i(-2)", "centre": "attractive", "energy_released_eV": {"HSE06": 5.4, "DD-r²SCAN": 5.87, "HISS": 6.16, "r²SCAN": 4.62}, "barrier_rests_on_an_extended_curve_in": "HSE06, DD-r²SCAN, HISS and r²SCAN", "barrier_on_the_curves_eV": {"HSE06": "over 2.5", "DD-r²SCAN": "over 2.5", "HISS": "over 2.5", "r²SCAN": "over 2.5"}, "Marcus's_barrier_eV": {"HSE06": "over 2.5", "DD-r²SCAN": "over 2.5", "HISS": "over 2.5", "r²SCAN": "over 2.5"}, "emitted_light_eV": {"HSE06": 4.37, "DD-r²SCAN": 4.81, "HISS": 5.06, "r²SCAN": 3.68}, "its_width_at_0_K_eV": {"HSE06": 0.45, "DD-r²SCAN": 0.46, "HISS": 0.46, "r²SCAN": 0.44}, "doubts_on_the_cross_section": "In HSE06 the capture releases over three times its relaxation energy, where one vibration gives far too little, and other routes usually take over. An attractive centre often captures much faster through its hydrogen-like states.", "direct_multiphonon_cross_section_at_300_K_cm²": {"HSE06": "under 1e-24", "DD-r²SCAN": "under 1e-24", "HISS": "under 1e-24", "r²SCAN": "under 1e-24"}, "in_HSE06": {"coupling_eV_per_u½Å": 0.0049, "coupling_taken_at": "v_O–H_i(-3)", "Sommerfeld_factor_at_300_K": 27.0}}, "agreement_between_methods": {"the_level_lies": {"in the gap's upper half": "HSE06, DD-r²SCAN and HISS", "outside the gap": "r²SCAN"}, "the_lower_barrier_on_the_curves_is": {"the electron's": "HSE06, DD-r²SCAN, HISS and r²SCAN"}, "the_electron's_capture_is": {"not inverted": "HSE06, DD-r²SCAN, HISS and r²SCAN"}, "the_hole's_capture_is": {"inverted": "HSE06, DD-r²SCAN, HISS and r²SCAN"}, "range_of_λ_among_the_hybrids_as_percent_of_its_mean": 8}, "atoms_in_HSE06": {"orbital_that_takes_the_carrier": "By Löwdin's projections at x = 0.5 and one k-point, which can make like atoms differ, it has 34% on Zr1 (mostly d), 33% on Zr2 (mostly d) and 9% on Hf2 (mostly d), and 4% on the half of the atoms that is furthest from the defect.", "bonds_and_near_distances_that_change_most_Å_from_-2_to_-3": ["O7–Zr3 3.088 → 2.689", "O3–Hf3 3.228 → 2.947", "Zr1–O8 2.484 → 2.665", "Zr2–O9 2.750 → 2.889", "Zr2–Zr1 3.166 → 3.058", "Hf1–Zr2 3.436 → 3.537", "Hf2–O10 2.196 → 2.295", "Zr2–O1 2.173 → 2.264"], "shortest_distances_between_a_vacancy's_neighbours_Å": ["Zr–Zr 3.17 → 3.06 (3.76 in the perfect crystal)", "Hf–Zr 3.44 → 3.54 (3.42 in the perfect crystal)", "Hf–Zr 3.70 → 3.71 (3.72 in the perfect crystal)"], "columns": "atom | place at x = 0, in Å from the defect's middle | move to x = 1, in Å | moments at x = 0 and 1, in μB | Bader charges likewise", "nearest_atoms": ["H1 | 0.07 0.08 -0.20 | 0.08 0.02 0.04 | 0.03 0.00 | -0.68 -0.66", "Zr1 | -0.80 1.35 1.06 | 0.12 -0.02 0.07 | 0.41 0.00 | 2.08 1.90", "Zr2 | 1.45 -0.88 1.05 | 0.06 0.07 0.12 | 0.31 0.00 | 1.97 1.69", "Hf1 | -0.60 -1.11 -1.70 | 0.02 0.01 0.03 | 0.03 0.00 | 2.70 2.71", "O1 | 0.63 -2.32 -0.36 | 0.03 0.05 0.02 | 0.01 0.00 | -1.42 -1.42", "O2 | 1.15 -0.06 -2.39 | -0.02 0.02 -0.03 | 0.00 0.00 | -1.38 -1.38", "O3 | 2.60 0.63 0.17 | 0.12 -0.14 -0.19 | 0.03 0.00 | -1.39 -1.40", "O4 | -2.62 0.57 0.19 | 0.06 0.00 0.02 | 0.02 0.00 | -1.39 -1.39", "O5 | 0.71 2.64 -0.34 | 0.01 0.00 0.00 | 0.01 0.00 | -1.39 -1.40", "O6 | -1.48 0.60 -2.37 | 0.01 0.01 0.02 | 0.00 0.00 | -1.38 -1.38", "O7 | 1.26 -0.14 3.06 | 0.10 -0.23 0.28 | 0.03 0.00 | -1.39 -1.39", "O8 | -2.00 3.00 -0.37 | -0.03 0.06 -0.02 | 0.00 0.00 | -1.40 -1.39", "O9 | 3.39 -2.15 -0.42 | 0.06 -0.06 -0.01 | 0.00 0.00 | -1.36 -1.35", "Hf2 | 2.08 1.66 3.51 | -0.10 -0.07 -0.08 | 0.02 0.00 | 2.75 2.59", "Hf3 | 4.68 -1.08 -1.61 | -0.01 0.03 0.01 | 0.00 0.00 | 2.77 2.77", "Zr3 | 1.68 -1.05 5.98 | -0.01 0.01 -0.06 | 0.00 0.00 | 2.73 2.73", "O10 | 3.31 3.00 4.74 | -0.03 -0.01 -0.04 | 0.00 0.00 | -1.39 -1.39"]}, "curves_in_HSE06": {"columns": "x | Q in u½Å | the cell's energy in eV above its own minimum, of v_O–H_i(-2) | of v_O–H_i(-3). Brackets mark a point that the curve leaves out, as one charge's electrons are changing their state there or before it, and a dash one that wasn't obtained.", "points": ["-1.48 | -5.88 | 2.617 | –", "-1.12 | -4.46 | 1.421 | (2.126)", "-0.77 | -3.07 | 0.627 | (1.369)", "-0.42 | -1.66 | 0.169 | (0.871)", "0.00 | 0.00 | 0.000 | 0.501", "0.25 | 0.99 | 0.052 | 0.319", "0.50 | 1.99 | 0.197 | 0.160", "0.75 | 2.98 | 0.428 | 0.045", "1.00 | 3.98 | 0.743 | 0.000", "1.46 | 5.80 | 1.547 | 0.187", "1.80 | 7.16 | (2.377) | 0.630", "2.15 | 8.57 | – | 1.428", "2.50 | 9.96 | – | 2.635"]}, "host_crystal": {"primitive_cell_Å": ["0.0000 5.0511 0.0000", "-0.0077 0.0000 5.0781", "5.2654 0.0000 -0.0080"], "supercell_matrix": [[-2, 1, -1], [1, -2, -1], [-1, -2, 1]], "nearest_image_Å": 12.5, "means_over_directions_in_r²SCAN": {"optical_permittivity": 4.88, "static_permittivity": 23.6, "mean_longitudinal_optical_phonon_meV": 83}, "masses_of_one_band_and_valley_in_HSE06": {"electron": {"density_of_states": 1.8, "harmonic_mean": 1.8}, "hole": {"density_of_states": 2.5, "harmonic_mean": 1.7}}}, "notes_on_the_results": {"notes_with_values_in_HSE06_unless_they_name_another_method": ["At the other charge's structure v_O–H_i(-3) has a lower electronic state than the one whose values are given: by 0.06 eV in HISS (net spin 0 μB).", "In r²SCAN the level lies outside the gap, so one of the two charges would give up its carrier to a band.", "With no defect, this host traps electrons in HSE06, and this level is little deeper than that, if at all. "]}, "run_times": ["HSE06 relaxation and search for lower electronic states in our DFT code, 3 runs (144 atoms): 34 to 37 s each on one H100.", "HSE06 in our DFT code: both charges' relaxations, the points of both curves, and the searches for lower electronic states (144 atoms): 483 s on one H100.", "HSE06 relaxation of the perfect supercell, and band edges in the primitive cell, in our DFT code (144 atoms): 24 s on one H200.", "HSE06 electron–phonon couplings with the band edges in our DFT code (144 atoms): 74 s on one H100.", "DD-r²SCAN in our DFT code: both charges' relaxations, the points of both curves, and the searches for lower electronic states (144 atoms): 494 s on one H100.", "DD-r²SCAN relaxation of the perfect supercell, and band edges in the primitive cell, in our DFT code (144 atoms): 24 s on one H200.", "HISS in our DFT code: both charges' relaxations, the points of both curves, and the searches for lower electronic states (144 atoms): 315 s on one H100.", "HISS relaxation of the perfect supercell, and band edges in the primitive cell, in our DFT code (144 atoms): 34 s on one H200.", "r²SCAN in our DFT code: both charges' relaxations, the points of both curves, and the searches for lower electronic states (144 atoms): 1,266 s on 32 vCPUs (Intel Xeon 6975P-C).", "r²SCAN relaxation of the perfect supercell, and band edges in the primitive cell, in our DFT code (144 atoms): 17 s on 32 vCPUs (AMD EPYC)."]}